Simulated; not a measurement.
{"formula": "NiRh", "space_group": "C2/m", "property": "magnetic ground state among collinear orders", "method": {"name": "r²SCAN", "program": "dft", "known_error": "On metals of V to Ni other than oxides and halides in our tests, it told rightly whether a magnet has a net moment or is an antiferromagnet in 82 of 96, made strong magnets' net moments 14% too large on average, and gave moments to 13 of 22 that have no magnetic order. Its competing phases and elements may have used any of our builds. Put on one zero, their energies agreed within 0.13 meV per atom in nine of ten, but about one magnetic run in fifty ended in another state."}, "notes": ["The moments are spins alone, and a site's is that within a sphere whose radius is about 0.4 of its atom's shortest bond.", "Moments that are too large can reverse the polarisation's sign, as they do in iron.", "In our tests r²SCAN made most magnetic metals' net moments too large, a few by over half. A weak moment can be several times too large, and even a large one may not be real."], "caution": "Some of these results are doubtful; see the notes after them.", "values": {"magnetic_order": "ferromagnetic", "kind_of_order_is_decided_in_this_method": true, "net_moment_μB_per_formula_unit": 1.67, "magnetisation_T": 0.78, "site_moments_μB": {"Ni": 0.98, "Rh": 0.78}, "spin_polarisation_at_fermi_level_percent": -37, "list_of_orders": [{"order": "parallel spins", "energy_meV_per_magnetic_atom": 0}, {"order": "spins opposed in none of the Ni–Ni pairs at 2.56 Å, none of the Ni–Rh pairs at 2.59 Å, 1/3 of the Rh–Rh pairs at 2.62 Å and none of the Ni–Ni pairs at 2.63 Å (0.3 μB on Rh)", "energy_meV_per_magnetic_atom": 26}, {"order": "spins opposed in none of the Ni–Ni pairs at 2.56 Å, 2/3 of the Ni–Rh pairs at 2.59 Å, 1/3 of the Rh–Rh pairs at 2.62 Å and 1/3 of the Ni–Ni pairs at 2.63 Å (0.8 μB on Ni and 0.3 μB on Rh)", "energy_meV_per_magnetic_atom": 33}]}, "structure": {"cell": {"a": 8.644, "b": 2.622, "c": 4.457, "beta": 100.55}, "sites": [["Ni", "4i", 0.1275, 0, 0.3781], ["Rh", "4i", 0.377, 0, 0.1339]], "relaxed_in": "r²SCAN", "starting_structure": "a calculated one from the Alexandria database"}, "ground_state": {"method": "r²SCAN", "program": "dft", "energy_above_hull_meV_per_atom": 33}, "notes_on_the_results": {"notes": ["By their coarse meshes of k-points, the list's energies can be several meV off.", "The polarisation is averaged over about 0.1 eV, and is negative since it favours the minority spin.", "This is the lowest state found from 25 collinear starts. The list's distances and energies, per Ni or Rh atom, are from rougher runs with fewer k-points, on the structure relaxed from parallel spins. With the two compared states relaxed and with the full k-points, the best other state lies 22 meV per Ni or Rh atom higher. The list leaves out further states, from +34 up.", "The ground state leaves out spin–orbit coupling, which is strong on Rh, and can change or remove the moments, and with them the order and any gap."]}}